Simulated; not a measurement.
{"formula": "KMoCl5", "space_group": "C2/c", "property": "relaxed structure and formation energy", "method": {"name": "r²SCAN+U+rVV10 (U = 2.7 eV on Mo)", "program": "dft", "known_error": "On oxides and halides with a U in our tests, it missed measured formation enthalpies by 0.03 eV per atom and volumes by 2% on average. Its competing phases and elements may have used any of our builds. Put on one zero, their energies agreed within 0.13 meV per atom in nine of ten, but about one magnetic run in fifty ended in another state."}, "notes": ["The hull is built from a list of measured and predicted phases of these elements, in the same method. Most of those were relaxed by a learned potential and then loosely by DFT, which in a few left the potential's cell as it was.", "The energies of the metals with a U, and of O₂, F₂ and Cl₂, each have a shift that is fitted to measured formation enthalpies.", "A label such as Cl1 counts that element's sites, in the structure's order.", "The formation energy is relative to bcc K, Mo's fitted energy and Cl₂'s fitted energy.", "Our list of phases has no other structure of this formula, so none was compared.", "Its gap is called direct or indirect in the zone of the magnetic cell, which is twice as large as the crystal's primitive cell and folds its bands.", "r²SCAN+U+rVV10 can choose the wrong magnetic order, or give one to a crystal that really has none."], "caution": "Some of these results are doubtful; see the notes after them.", "structure": {"cell": {"a": 12.442, "b": 6.913, "c": 9.752, "beta": 111.83}, "sites": [["K", "4e", 0, 0.4867, 0.25], ["Mo", "4a", 0, 0, 0], ["Cl", "4e", 0, 0.9303, 0.25], ["Cl", "8f", 0.1266, 0.2674, 0.5395], ["Cl", "8f", 0.1573, 0.2124, 0.1029]], "relaxed_in": "r²SCAN+U+rVV10 (U = 2.7 eV on Mo)", "before_relaxation": {"source": "a calculated one from the Alexandria database", "space_group": "C2/c", "cell": {"a": 14.011, "b": 7.271, "c": 9.555, "beta": 110.23}, "sites": [["K", "4e", 0, 0.4777, 0.25], ["Mo", "4a", 0, 0, 0], ["Cl", "4e", 0, 0.9085, 0.25], ["Cl", "8f", 0.1243, 0.2312, 0.5282], ["Cl", "8f", 0.1294, 0.2213, 0.1015]]}}, "values": {"formation_energy_eV_per_atom": -1.372, "energy_above_hull_meV_per_atom": 85, "band_gap_eV": 1.28, "gap_is_direct": true, "least_direct_gap_eV": 1.28, "density_g_per_cm3": 2.66, "volume_Å3_per_atom": 27.81, "magnetic_order": "antiferromagnetic", "kind_of_order_is_decided_in_this_method": true, "net_moment_μB_per_formula_unit": 0.0, "dimensions_of_bonding": 2, "is_polar": false, "nearest_neighbours_Å": {"Mo–Cl": 2.35, "K–Cl": 3.07}, "neighbours": {"K": "10 Cl at 3.07 to 3.87 Å [2 more Cl at 4.26 Å]", "Mo": "6 Cl (2 at 2.35, 2 at 2.37 and 2 at 2.49 Å) [MoCl₆ octahedron, angles 86 to 94°]", "Cl1": "2 Mo at 2.49 Å (158° apart) and 1 K at 3.07 Å", "Cl2": "1 Mo at 2.37 Å and 2 K at 3.07 and 3.46 Å", "Cl3": "1 Mo at 2.35 Å and 2 K at 3.40 and 3.87 Å"}, "lowest_mixture_of_other_formulas": [{"formula": "K2MoCl6", "space_group": "I4/m", "share_of_atoms": 0.643, "formation_energy_eV_per_atom": -1.676, "structure_is_from": "our own calculations"}, {"formula": "MoCl5", "space_group": "P-1", "share_of_atoms": 0.214, "formation_energy_eV_per_atom": -0.9, "structure_is_from": "the Materials Project"}, {"formula": "MoCl3", "space_group": "C2/m", "share_of_atoms": 0.143, "formation_energy_eV_per_atom": -1.308, "structure_is_from": "the Materials Project"}], "energy_above_that_mixture_meV_per_atom": 85}, "notes_on_the_results": {"notes": ["DFT reaches this structure both by itself and after a learned potential has taken the relaxation's first steps. No distortion of lower symmetry was looked for, except any that an order of spins or orbitals brings, so the crystal may be unstable against one.", "Through its 6 Cl, Mo shares corners with 2 Mo (Mo–Cl–Mo 158°). That count leaves out K.", "The strongest bonds, judged by their lengths, form layers, and the shortest contact between those is Cl–Cl at 3.44 Å.", "Occupations of the d shells' natural orbitals, out of 1 for each spin, with U = 2.7 eV on Mo: Mo, majority 0.98 × 2, 0.48, 0.36, 0.33 and minority 0.41, 0.32, 0.22, 0.17, 0.15.", "The electrons with a U may settle in several states, and this is the lowest that a search found in this cell.", "The gap in r²SCAN+U+rVV10 may be too narrow, but a U on Mo or W can also open a gap in a crystal that is really a metal."]}, "run_times": {"relaxation_and_ground_state": ["The learned potential PET-MAD, first guess at the structure, which DFT may not use (14 atoms): 15 s on 4 vCPUs (Intel Xeon).", "r²SCAN+U+rVV10 single point, 7 runs (14 atoms): from 11 s (18 k-points, light settings) to 26 s (30 k-points, spin-polarised) on 4 vCPUs (Intel Xeon), summing to 2.1 min.", "r²SCAN+U+rVV10 single point, 16 runs (spin-polarised): from 4 s (28 atoms, 9 k-points, light settings) to 36 s (28 atoms, 12 k-points, light settings) on 16 vCPUs, summing to 4.0 min.", "r²SCAN+U+rVV10 search for the lowest filling of the orbitals, 2 runs (14 atoms, 9 k-points, spin-polarised, light settings): 5.9 to 10 min each on 4 vCPUs (Intel Xeon).", "r²SCAN+U+rVV10 search for the lowest filling of the orbitals (28 atoms, 9 k-points, spin-polarised, light settings): 21 s on 16 vCPUs (Intel Xeon).", "r²SCAN+U+rVV10 relaxation, 6 runs (spin-polarised): from 11 s (14 atoms, 15 k-points, 6 steps) to 46 s (28 atoms, 60 k-points, 4 steps) on 16 vCPUs (Intel Xeon), summing to 2.4 min.", "r²SCAN+U+rVV10 single point with band energies, 2 runs (28 atoms, 60 k-points, spin-polarised): 27 s (bands at 38 k-points) and 93 s (bands at 60 k-points) on 16 vCPUs.", "Together these used 3.6 vCPU-hours."]}}